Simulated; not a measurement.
{"formula": "BaVO3", "space_group": "Pm-3m", "property": "surface energy and work function", "of": {"face": "(1 0 0)", "termination": "half a plane of VO2, with BaO at 1.97 Å beneath it as cut"}, "method": {"name": "r²SCAN on a slab", "program": "dft", "known_error": "In our r²SCAN tests on four faces of Fe and Ni, work functions were 0.25 to 1.0 eV too low, and Fe's mean surface energy matched measurement; other magnets' are untested."}, "notes": ["The slab was started in the crystal's magnetic order, and no other was tried at the face.", "The surface stress is rough: in our test on one face of a metal, it went from 0.8 to 1.9 N/m with the mesh and the thickness.", "The moments are sizes, for each element's outermost atoms, however deep those lie. Each is within a sphere whose radius is about 0.4 of its atom's shortest bond, so a change in that bond at the face changes the value by that alone.", "The cut leaves half of one plane on each side, and a face that ends in a whole plane can have very different values.", "The cut breaks 25.8 Ba–O (2.78 Å) and 12.9 V–O (1.97 Å) bonds per nm², for the two new faces together.", "In r²SCAN+U (U = 1 eV on V) the crystal is a metal. Here it's relaxed and cut without the U, since our slabs can't be started from the orbitals that it fills with one. The slab's d or f electrons may still have settled in other orbitals than the crystal's, which isn't checked directly.", "The slab's atoms weren't shaken in DFT, so any distortion that orders the orbitals at the face may have been missed. In our tests with a U on six faces whose ions have a choice of orbitals, shaking lowered two surface energies, by 12 and 23%.", "The slab is bare and stoichiometric. A learned potential (PET-OMat) chose its cut and starting positions, from which r²SCAN relaxed it, with its middle held. A reconstruction may have been missed, and no other thickness was tried.", "The remaining notes are on the crystal's structure and ground state.", "A real form can lie above another if it is made at high pressure or temperature. DFT can also misrank two forms, as r²SCAN puts rutile above anatase, and hcp Co above bcc.", "Without a U, r²SCAN can turn an insulating oxide or halide with moments into a metal.", "r²SCAN can give a metal moments that are too large, or that the real one lacks, and can choose the wrong order."], "caution": "Some of these results are doubtful; see the notes after them.", "structure": {"cell": {"a": 3.935}, "sites": [["Ba", "1a", 0, 0, 0], ["V", "1b", 0.5, 0.5, 0.5], ["O", "3c", 0, 0.5, 0.5]], "relaxed_in": "r²SCAN", "starting_structure": "a calculated one from the Materials Project", "slab": {"atoms": 30, "thickness_A": 11.8, "surface_cell": {"a": 3.94, "b": 7.87, "gamma": 90.0}}}, "values": {"surface_energy_J_per_m2": 1.16, "work_function_eV": 3.97, "tensile_surface_stress_averaged_over_directions_N_per_m": 1.4, "outer_atoms_move_out_from_slab_middle_A": {"V": -0.01, "O": 0.16}, "moment_within_spheres_of_topmost_atoms_μB": {"V": 0.65}, "their_moment_within_spheres_in_the_crystal_μB": {"V": 0.87}}, "ground_state": {"method": "r²SCAN", "program": "dft", "energy_above_hull_meV_per_atom": 78, "magnetic_order": "ferromagnetic"}, "notes_on_the_results": {"notes": ["Relaxed in the learned potential, the crystal itself gains a little by distorting, which may have lowered this surface energy by up to 0.06 J/m².", "Another cut of this face gives 1.12 J/m², as the mean of its two sides.", "The remaining notes are on the crystal's structure and ground state.", "Another structure of this formula, one built by analogy with a form of BaMnO₃, in space group R-3m, lies 20 meV per atom below the crystal.", "The V ions lie on a symmetry axis and, by a rough count from the net moment, may have their d level partly filled, and no run started from a Jahn–Teller distortion that alternates from ion to ion. So r²SCAN could have missed a gap that needs such a distortion, or an order of the orbitals or charges."]}, "run_times": {"this_property": ["The learned potential PET-OMat, first guess at the structure, which DFT may not use (5 atoms): 8 s on 4 vCPUs (AMD EPYC).", "The learned potential PET-OMat, screening and relaxations of candidate slabs, 4 runs (at most 96 atoms): from 29 s (1 face) to 2.2 min (7 faces) on 16 vCPUs (AMD EPYC), summing to 4.7 min.", "r²SCAN relaxation in a fixed cell, 5 runs (spin-polarised, cell with vacuum): from 72 s (15 atoms, 100 k-points, 6 steps) to 18 min (50 atoms, 28 k-points, 10 steps) on 16 vCPUs (AMD EPYC), summing to 32 min.", "r²SCAN single point, 8 runs (spin-polarised): from 30 s (15 atoms, 196 k-points, cell with vacuum) to 15 min (50 atoms, 60 k-points, cell with vacuum) on 16 vCPUs, summing to 27 min.", "r²SCAN single point, 2 runs (5 atoms, spin-polarised): 61 s (3,332 k-points) and 2.4 min (2,900 k-points) on 4 vCPUs (Intel Xeon).", "Together these used 17 vCPU-hours.", "These runs were for 5 cuts of its faces together."]}}